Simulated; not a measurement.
{"formula": "C13H11Br2NO3S2", "space_group": "P-1", "property": "orbital make-up of the electronic states", "method": {"name": "r²SCAN+rVV10, with Löwdin's projections of the states", "program": "our DFT code", "known_error": "In our tests on 61 crystals, our DFT code and VASP agreed within 0.05 eV on a centre and 1 point on a share nine times in ten, but another choice of orbitals often changes a share by 10 to 60% of itself, and typically moves a centre by 0.1 eV, or by 0.3 for an early metal's d and 0.7 for a metal's p."}, "notes": ["Our DFT code projects the states on free atoms' orbitals, made orthogonal by Löwdin's method, and our own script averages over energy, so counts and shares are approximate.", "A shell's centre is the mean energy of the middle 80% of its filled states, over all its element's atoms, and its marks are the means around their 10% and 90% points. Its count includes its share of the bonds, so a formally empty shell has one too.", "Energies are from the valence-band top, and states are counted down to −12 eV. A shell may have gaps between its marks, so its centre is a mean and needn't be a level. Weight in a distant band can pull a mark far out, and the centre too.", "The shares of the highest filled and the lowest empty state are means over any states that are degenerate with them. Those within 0.3 eV can differ, since a flatter band nearby can outweigh that state.", "The rest of the states lies in shells that aren't named, such as most elements' outer s, or in no orbital, as between the atoms.", "These states are calculated without spin–orbit coupling, which would split Br 4p."], "caution": "Some of these results are doubtful; see the notes after them.", "structure": {"cell": {"a": 8.968, "b": 9.378, "c": 9.566, "alpha": 71.64, "beta": 81.48, "gamma": 86.62}, "sites": [["C", "2i", 0.0447, 0.2038, 0.4045], ["C", "2i", 0.0853, 0.7338, 0.0808], ["C", "2i", 0.1344, 0.867, 0.0953], ["C", "2i", 0.1427, 0.6839, 0.9615], ["C", "2i", 0.1737, 0.1359, 0.4864], ["C", "2i", 0.253, 0.7677, 0.8541], ["C", "2i", 0.2477, 0.951, 0.984], ["C", "2i", 0.2967, 0.0869, 1.0007], ["C", "2i", 0.3062, 0.8981, 0.8648], ["C", "2i", 0.3076, 0.0867, 0.4001], ["C", "2i", 0.3947, 0.1925, 0.9106], ["C", "2i", 0.4148, 0.6267, 0.2706], ["C", "2i", 0.4293, 0.3202, 0.9581], ["H", "2i", -0.0518, 0.2266, 0.4784], ["H", "2i", -0.0129, 0.8682, 0.6564], ["H", "2i", -0.0122, 0.8747, 0.2701], ["H", "2i", 0.0823, 0.3097, 0.3208], ["H", "2i", 0.1036, 0.5806, 0.9526], ["H", "2i", 0.2475, 0.1114, 0.1013], ["H", "2i", 0.2738, -0.0062, 0.3658], ["H", "2i", 0.3445, 0.1775, 0.2987], ["H", "2i", 0.3919, 0.9603, 0.7793], ["H", "2i", 0.3983, 0.0497, 0.4675], ["H", "2i", 0.4236, 0.4977, 0.126], ["O", "2i", 0.0833, 0.9196, 0.2076], ["O", "2i", 0.1706, 0.1194, 0.6192], ["O", "2i", 0.3704, 0.3482, 0.0713], ["N", "2i", 0.4614, 0.5924, 0.143], ["S", "2i", 0.2966, 0.5294, 0.4111], ["S", "2i", 0.4946, 0.2108, 0.7347], ["Br", "2i", 0.0612, 0.3842, 0.7718], ["Br", "2i", 0.3262, 0.7013, 0.6881]], "relaxed_in": "r²SCAN+rVV10", "starting_structure": "a measured one from the Crystallography Open Database"}, "values": {"filled_shells": {"C 2p": {"electrons_per_atom": 2.6, "centre_eV": -5.46, "lower_mark_eV": -9.4, "upper_mark_eV": -1.8}, "H 1s": {"electrons_per_atom": 0.6, "centre_eV": -5.82, "lower_mark_eV": -9.5, "upper_mark_eV": -3.8}, "O 2p": {"electrons_per_atom": 4.6, "centre_eV": -4.43, "lower_mark_eV": -8.5, "upper_mark_eV": -1.2}, "N 2p": {"electrons_per_atom": 3.6, "centre_eV": -6.86, "lower_mark_eV": -10.9, "upper_mark_eV": -1.7}, "S 3p": {"electrons_per_atom": 4.0, "centre_eV": -2.66, "lower_mark_eV": -6.7, "upper_mark_eV": -0.4}, "Br 4p": {"electrons_per_atom": 5.0, "centre_eV": -2.71, "lower_mark_eV": -5.8, "upper_mark_eV": -1.2}}, "shares_within_0.3_eV_of_the_valence_band_top_percent": {"C 2p": 47, "S 3p": 27, "O 2p": 13, "Br 4p": 12, "the rest": 1}, "shares_within_0.3_eV_of_the_conduction_band_bottom_percent": {"C 2p": 72, "S 3p": 13, "O 2p": 10, "the rest": 3}, "shares_of_the_highest_filled_state_percent": {"C 2p": 47, "S 3p": 25, "Br 4p": 15, "O 2p": 11, "the rest": 1}, "shares_of_the_lowest_empty_state_percent": {"C 2p": 73, "S 3p": 13, "O 2p": 9, "Br 4p": 1, "the rest": 4}}, "ground_state": {"method": "r²SCAN+rVV10", "program": "our DFT code", "energy_above_hull_meV_per_atom": 264, "magnetic_order": "none"}, "notes_on_the_results": {"notes": ["What a shell has below the lowest energy that is counted, as in the 2s bands of N, O and F, is left out, so its count can be short. That limit may run through a band here, so the marks and centres of N 2p may depend on it.", "The remaining notes are on the crystal's structure and ground state.", "In our tests on crystals of molecules, so narrow a gap in r²SCAN+rVV10 was typically 25 to 40% narrower than HSE06's, which may itself be too narrow."]}, "run_times": {"this_property": ["Our DFT code, r²SCAN+rVV10 single point with density of states (64 atoms, 3×3×3 k-mesh, 7×7×7 k-mesh for the density of states): 2.8 min on 16 vCPUs (AMD EPYC)."]}}